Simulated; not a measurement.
{"formula": "LiBBr4", "space_group": "P-42c", "property": "spin–orbit splittings at the band edges", "method": {"name": "r²SCAN with spin–orbit coupling", "program": "dft", "known_error": "In our tests on 11 semiconductors with no atom heavier than tellurium, r²SCAN's split-off energies were typically 5% under the measured ones (in Carrier and Wei, arXiv:cond-mat/0403409), while its gaps are usually too narrow, and its spin splittings have had only one test against measurement (Sakano et al., arXiv:1205.3005)."}, "notes": ["The bands, and so the gap, were made self-consistent with spin–orbit coupling, with no atom moved.", "The remaining notes are on the crystal's structure and ground state.", "The gap of a halide in r²SCAN+rVV10 is typically 25 to 35% too narrow, by our tests."], "values": {"r²SCAN_gap_without_the_coupling_eV": 5.0, "r²SCAN_gap_with_the_coupling_eV": 4.97, "valence_top_at": "M", "conduction_bottom_at": "Γ", "valence_spin_splitting_meV": 0, "valence_spin_splitting_coefficient_α_eV_Å": "under 0.05", "conduction_spin_splitting_meV": 0, "conduction_spin_splitting_coefficient_α_eV_Å": "under 0.05"}, "structure": {"cell": {"a": 5.854, "c": 9.522}, "sites": [["Li", "2e", 0, 0, 0], ["B", "2b", 0.5, 0, 0.25], ["Br", "8n", 0.2107, 0.3056, 0.6306]], "relaxed_in": "r²SCAN+rVV10", "starting_structure": "a calculated one, made by putting other elements into a structure from the Materials Project or the Crystallography Open Database and relaxing it with the learned potential PET-OMat"}, "ground_state": {"method": "r²SCAN+rVV10", "program": "dft", "energy_above_hull_meV_per_atom": 32, "magnetic_order": "none"}, "notes_on_the_results": {"notes": ["Without the coupling, neither edge is a threefold level that lies clear of the other bands, so no split-off energy is given.", "Spins at the valence edge: the band's two branches lie within 1 meV of each other. Near M they have no splitting that is linear in k, or one with a coefficient under 0.05 eV Å. The fit gives about 0.010, which is too small to be resolved here.", "Spins at the conduction edge: the band's two branches lie within 1 meV of each other. Near Γ they have no splitting that is linear in k, or one with a coefficient under 0.05 eV Å."]}, "run_times": {"this_property": ["r²SCAN single point, 2 runs (12 atoms): 10 s (36 k-points) and 21 s (128 k-points) on 4 vCPUs (Intel Xeon).", "r²SCAN single point with band energies, 2 runs (12 atoms, 36 k-points): 14 s (bands at 13 k-points) and 25 s (bands at 42 k-points) on 4 vCPUs (Intel Xeon).", "r²SCAN+SOC single point with band energies (12 atoms, 36 k-points, with a search for the band edges over many further k-points): 47 s on 16 vCPUs (Intel Xeon).", "Together these used 17 vCPU-minutes."]}}